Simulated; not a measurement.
{"property": "adsorption energy", "adsorbate": "HF", "adsorbate_name": "hydrogen fluoride", "adsorbate_formula": "HF", "surface": "graphite(0001)", "series": ["Adsorption of the hydrides of C, N, O and F on graphite(0001), changing the element", "Adsorption of the hydrogen halides on graphite(0001), changing the halogen", "Adsorption of HF on layered materials, changing the material"], "definition": "The energy of the slab with one adsorbate, less those of the relaxed clean slab and the free adsorbate, so that a negative one means binding. It has no zero-point, thermal or spin–orbit term.", "method": "Plane-wave PAW DFT, with a dipole correction and Gaussian smearing of 0.2 eV, extrapolated to none. r²SCAN+rVV10 relaxed the slabs at a cutoff of 570 eV with a shifted 3×3 mesh. rev-vdW-DF2 and RPBE-D3 are self-consistent single points on those structures, at 510 eV. D3 is the dftd3 library's, with zero damping for RPBE. The free adsorbate is in a box, at Γ with 0.01 eV of smearing. The DFT code's cutoffs are the middle of a smooth edge, and its single points have its search for lower electronic states. The slab's runs have no spin.", "slab": "The slab was cut from the bulk crystal, with 3 sheets. The lowest 2 are held. Its cell has 150 C, and one adsorbate on one side, which is 0.77 per nm².", "search": "The learned potential PET-MAD with D3 and another learned potential proposed poses from 208 starts and 24 further moves. DFT took a few steps in 10 trials, and went on to relax 4. The search was for the whole molecule, and didn't look for its reactions, whose products may lie much lower. Starts were put in contact, so a barrier may lie between the gas and a structure here.", "known_errors": "Against 9 measured energies of hydrocarbons, N₂ and CO on graphite or graphene, r²SCAN+rVV10 passed our check. It missed them by 0.01 eV on average (3% of their mean), and changes between like cases by 0.02 eV (7%). The other methods' errors in the energies were 6% in rev-vdW-DF2 and 6% in RPBE-D3. None of those adsorbates had F, so this case counts as unchecked. In 76 adsorptions of molecules on silicon and, less often, its oxide and nitride, mostly weak ones, the mean differences from our values corrected to CCSD(T) were 8% (0.05 eV) for r²SCAN+rVV10, 10% for rev-vdW-DF2, 12% for ωB97M-V, 15% for RPBE-D3 and 17% for HSE06-D3. In 70 random cases, two searches that were at least as thorough as this one differed by over 0.05 eV in five (by up to 1.2 eV, or about 50%), and in a sixth only one of them found a minimum with the molecule whole. So a lower structure is missed in a few per cent or more. In 25 cases, 1.3 to 2 times the area moved the energy by 0.02 eV on average (1%), and 0.19 at most. In 27 cases on nine crystalline faces, a slab half as thick again moved it by 0.01 eV on average (1%) and 0.08 at most, but on rutile TiO₂(110) the thickness moved it by up to 0.3 eV (12%).", "adsorption_energy_eV": {"r²SCAN+rVV10": -0.15, "rev-vdW-DF2": -0.13, "RPBE-D3": -0.16}, "agreement": "The 3 functionals agree on the sign. They span 0.03 eV, or 20% of r²SCAN+rVV10's value.", "in_r²SCAN+rVV10": {"geometry": {"about": "A bond here is a distance within 0.4 Å of the sum of two covalent radii, or 0.3 Å with H.", "binding": "No atom of it is within bonding distance of the surface, and it has no ordinary hydrogen bond.", "pair_that_comes_nearest_to_a_bond_ang": {"adsorbate H to surface C": 2.19}, "height_of_its_lowest_F_over_the_outermost_C_ang": 3.08, "its_most_changed_bonds_free_and_adsorbed_ang": {"F–H": [[0.921, 0.927]]}, "largest_move_in_the_slab_but_for_H_ang": {"C": 0.08}, "shortest_distance_to_its_periodic_images_ang": 12.21}, "parts_of_the_energy_eV": {"straining_the_slab": 0.0, "straining_the_adsorbate": 0.01, "joining_the_two_in_those_shapes": -0.16}, "rVV10's_term_within_the_whole_eV": -0.05, "bader_charges_e": {"net_on_the_adsorbate's_atoms": -0.03}, "dipole_of_the_free_adsorbate_debye": 1.79, "work_function_clean_and_covered_eV": [4.29, 4.83], "vibrations": {"about": "Harmonic and unscaled. The slab is fixed. Modes against the surface are rough, and those under 100 cm⁻¹ aren't listed.", "free_per_cm": [4092], "adsorbed_per_cm": [3932, 263, 187, 104], "change_of_zero_point_energy_on_adsorption_eV": 0.03}, "structure": {"about": "In Å, from the slab's nearest atom, with z along the outward normal.", "cell_ang": [[12.274, 0.0, 0.0], [-6.137, 10.629, 0.0], [0.0, 0.0, 24.0]], "adsorbate": ["F -0.05 0.40 3.09", "H -0.03 0.29 2.17"], "nearest_atoms_of_the_slab": ["C 0.00 0.00 0.00", "C 0.00 1.42 0.00", "C -1.23 -0.71 0.00", "C 1.23 -0.71 0.00", "C -1.23 2.13 0.00", "C 1.23 2.13 0.00", "C -2.46 0.00 0.01", "C 2.46 0.00 0.01", "C -2.46 1.42 0.01", "C -1.23 -2.13 0.01", "C 1.23 -2.13 0.01", "C 2.46 1.42 0.01", "C 0.00 -2.83 0.01"]}}, "orbital_levels_from_the_vacuum_eV": {"about": "An empty level within 1.2 eV of the vacuum is left out.", "r²SCAN+rVV10": {"free_adsorbate": {"highest_filled": -10.07}}}, "runs_below": "They are those on the slab with its adsorbate, and any that ran out of memory. The references' had like inputs, and are left out with their warnings. The first steps were stopped after six on purpose, which the DFT code can call a failure.", "run_times": ["relaxations with a learned potential, and not DFT (152 atoms): 17 s on one shared H100.", "search for poses with the learned potential PET-MAD-S 1.6.0 and D3 (152 atoms): 1,984 s on 16 vCPUs (AMD EPYC).", "r²SCAN+rVV10 first steps from several poses in the DFT code, 3 runs (152 atoms): 396 to 1,189 s each on 8 vCPUs (AMD EPYC).", "r²SCAN+rVV10 relaxation, 6 runs (152 atoms): 763 to 6,060 s each on 8 vCPUs (AMD EPYC).", "r²SCAN+rVV10 forces at displaced structures, for vibrations, in the DFT code (152 atoms): 1,269 s on 8 vCPUs (AMD EPYC).", "r²SCAN+rVV10 single point (152 atoms): 264 s on 8 vCPUs (AMD EPYC).", "rev-vdW-DF2 and RPBE single points (152 atoms): 145 s on 8 vCPUs (AMD EPYC)."]}